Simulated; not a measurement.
{"material": "amorphous SiO₂/largely crystalline HfO₂ with an oxide layer of 75% Ca and 25% Na", "family": "dipole layers between amorphous silica and largely crystalline hafnia", "design": {"dopant": "Ca", "codopant": "Na", "share": 25}, "added_cations_1e14_per_cm2": {"Ca": 5.44, "Na": 1.81}, "method": "Learned potentials made this structure. NEP89 quenched the two films, and PET-MAD relaxed them, and then, with every mass set to 25 u, melted the middle of the stack at 5000 K, held it at 3200 K for 4.5 ps, cooled it to 1400 K in 9 ps and then to 100 K, and relaxed it. r²SCAN at 500 eV (PAW, Γ point, dipole correction) then relaxed it for up to 12 steps, towards 0.12 eV/Å. Atoms tagged 0 stayed where the potentials put them, and those tagged 2 moved as one body. The undoped stacks' and crystalline oxides' values were calculated beforehand in the DFT code, with the same PAW files. A threshold shift is the vacuum step of a blank, which is the same stack with a layer of HfO₂, less this stack's.", "check_against_measurements": "This method missed its check: for six elements, differences between mean shifts were 0.32 V off, where 0.25 was allowed and predicting no change gives 0.44. That supports a large change's direction, and not its size. The other quantities are unchecked. No measured shift was compared for Ca. No measured shift was compared for Na.", "limits": "There is no silicon channel, gate metal or fixed charge, and the layer was put at the interface by hand. The potentials have no explicit long-range electrostatics. PET-MAD's energies favour large dipoles more than r²SCAN's do, so it probably exaggerates differences between layers. The slab's free faces can set its gap. The melt's height is fixed by an assumed volume for each oxide, which the added thickness mostly repeats.", "note": "This is one small glass. Its step scatters from glass to glass by 0.6 to 1.2 V, depending on the layer, so only the mean of many is a prediction. A state's shares are as the DFT code divides it among the atoms, and another division would give other shares.", "zero_of_the_shifts": "The blank only adds HfO₂ to HfO₂, which should shift nothing, yet its vacuum step lies 0.26 ± 0.05 V from that of the stack with no layer, for an unknown cause. So the zero of these shifts is unsure by about that much, and those from the blank were mostly more negative than the measured ones.", "threshold_shift_of_all_cells_V": {"mean": -1.138, "standard_error": 0.086, "cells": 128, "mean_from_the_stack_with_no_layer": -0.874}, "r2SCAN": {"vacuum_step_hafnia_less_silica_eV": -1.289, "slab_gap_eV": 3.661, "highest_filled_state_shares": {"Si": 0.05, "O": 0.94, "Hf": 0.0, "Ca": 0.01, "Na": 0.0}, "lowest_empty_state_shares": {"Si": 0.0, "O": 0.39, "Hf": 0.61, "Ca": 0.0, "Na": 0.0}, "threshold_shift_V": -0.327, "largest_force_left_eV_per_angstrom": 0.118, "dopants": {"Ca": {"effective_coordination_number": 5.1, "oxygen_bond_angstrom": 2.368, "share_of_its_oxygens_on_Si": 0.46, "share_of_its_oxygens_on_Hf": 0.58}, "Na": {"effective_coordination_number": 4.52, "oxygen_bond_angstrom": 2.511, "share_of_its_oxygens_on_Si": 0.7, "share_of_its_oxygens_on_Hf": 0.3}}, "Si_O_Si_bridges": 44, "oxygens_on_one_Si": 8, "O_O_bonds": 0}, "structure_from_the_learned_potentials": {"cell_angstrom": [10.5, 10.5, 29.0], "elements": "Si O Si O O O O O O Si O O O O Si Si O Si O Si O O O O Si O Si Si O O Si O O Si Si Si O O O Si O Si O O O Si Si Si Si O O O O O O O O O O O Si Si O O Si O O Si O O O O Hf O O O O O O O O O O O Hf Hf Hf O Hf O O O O O Hf Hf O O Hf O Hf O O O Hf O O O O Hf Hf O O Hf O O O O Hf Hf O O Hf Hf O O Hf O O Hf O O O Hf Hf O O O Hf O Hf O Hf O Ca Ca Ca Na O Ca O O O O Ca O Na O Ca", "tags": "111010101100101011100001100001100000100110101101111001101110001000011100111121222112111212221112212122221211222122212111211211122111122112212222111111111111111", "positions_angstrom": [[4.495, 0.736, 13.12], [9.991, 1.426, 10.518], [1.88, 10.134, 11.84], [9.895, 1.526, 6.418], [6.18, 3.602, 12.233], [2.95, 8.216, 5.696], [4.734, 0.72, 14.689], [3.954, 6.67, 9.121], [10.19, 2.246, 13.155], [9.867, 1.038, 12.116], [7.539, 0.433, 5.649], [5.524, 9.154, 5.621], [1.972, 8.553, 11.304], [8.316, 4.594, 8.061], [7.189, 10.146, 11.771], [4.426, 3.384, 8.944], [4.004, 2.313, 12.895], [6.997, 5.234, 8.904], [1.86, 0.992, 10.895], [0.412, 2.685, 6.961], [1.203, 8.597, 7.607], [1.874, 0.763, 8.585], [1.94, 2.366, 6.545], [7.958, 7.214, 14.544], [6.973, 7.52, 13.316], [10.326, 4.081, 6.396], [7.068, 9.426, 6.091], [8.041, 10.284, 8.691], [0.317, 2.795, 8.59], [3.196, 10.278, 12.754], [9.264, 3.348, 14.023], [9.375, 7.399, 7.641], [2.1, 6.208, 7.19], [9.219, 7.242, 6.024], [4.06, 9.236, 6.35], [2.875, 1.327, 7.395], [1.533, 6.174, 9.809], [3.12, 4.274, 8.615], [8.546, 5.795, 5.699], [7.274, 4.749, 11.993], [5.774, 0.298, 12.209], [1.636, 7.568, 6.417], [7.558, 8.703, 12.351], [5.764, 4.244, 8.59], [7.641, 4.918, 10.393], [4.547, 3.566, 11.953], [8.265, 1.59, 6.526], [5.101, 7.815, 9.003], [0.901, 7.313, 10.881], [3.888, 4.979, 12.114], [7.547, 10.216, 10.194], [0.289, 7.352, 5.491], [3.415, 0.221, 6.352], [5.49, 7.908, 13.811], [6.457, 6.756, 8.623], [9.588, 9.929, 8.355], [6.739, 6.204, 12.37], [4.42, 2.907, 10.459], [8.354, 0.612, 12.464], [7.849, 1.303, 8.105], [10.303, 8.498, 8.405], [2.657, 5.803, 8.665], [5.27, 8.414, 10.444], [7.112, 9.356, 7.723], [8.732, 4.411, 6.518], [4.313, 8.902, 7.902], [8.168, 8.371, 5.49], [0.881, 1.507, 9.628], [0.391, 10.316, 12.552], [10.341, 8.124, 9.951], [4.19, 2.051, 8.041], [7.878, 3.098, 6.025], [1.023, 0.356, 17.645], [8.28, 2.486, 14.955], [0.869, 2.02, 16.414], [7.711, 10.026, 16.146], [0.763, 4.299, 23.509], [4.533, 3.283, 19.216], [4.264, 4.299, 23.509], [0.764, 9.548, 23.51], [9.516, 1.89, 21.5], [0.864, 1.174, 19.651], [0.819, 6.263, 19.848], [7.764, 9.547, 23.509], [2.774, 2.232, 19.44], [3.947, 4.66, 17.567], [5.861, 6.932, 19.282], [4.265, 9.548, 23.51], [4.314, 9.859, 18.239], [6.015, 9.865, 21.69], [6.013, 1.892, 21.5], [9.515, 9.864, 21.689], [7.755, 0.612, 19.869], [5.002, 3.329, 16.516], [2.214, 8.111, 16.252], [2.513, 8.397, 23.08], [4.261, 7.108, 23.447], [4.021, 8.963, 16.464], [9.515, 3.148, 23.082], [10.162, 5.934, 17.132], [4.265, 5.733, 21.979], [7.766, 4.298, 23.51], [7.767, 7.106, 23.45], [4.266, 1.858, 23.457], [7.907, 9.869, 18.098], [2.514, 4.617, 21.691], [2.177, 3.819, 18.463], [2.069, 9.085, 18.43], [9.515, 4.612, 21.687], [6.015, 3.147, 23.083], [9.515, 8.397, 23.081], [4.261, 0.718, 19.926], [0.764, 7.106, 23.454], [4.266, 0.486, 21.984], [2.509, 7.143, 21.496], [4.138, 5.884, 19.804], [0.765, 1.857, 23.456], [10.091, 3.741, 18.568], [0.712, 4.105, 16.852], [9.34, 2.159, 19.342], [2.516, 1.895, 21.502], [4.296, 8.396, 19.612], [9.564, 6.501, 18.921], [2.514, 3.149, 23.084], [5.93, 0.652, 17.893], [1.782, 7.308, 14.629], [2.564, 7.307, 19.398], [6.016, 4.615, 21.692], [6.015, 7.141, 21.498], [6.03, 1.983, 19.397], [6.302, 8.606, 18.214], [9.156, 8.372, 18.518], [7.705, 6.028, 19.707], [7.766, 0.483, 21.982], [0.764, 5.734, 21.98], [9.475, 0.779, 17.838], [2.538, 4.384, 16.074], [7.764, 1.856, 23.452], [0.766, 0.485, 21.983], [2.723, 6.575, 17.55], [7.767, 5.732, 21.98], [9.518, 7.14, 21.498], [6.014, 8.398, 23.08], [2.516, 9.869, 21.693], [9.534, 0.472, 15.229], [4.14, 7.226, 12.107], [6.392, 1.576, 15.823], [9.968, 4.749, 10.043], [10.233, 4.269, 14.924], [6.128, 8.045, 15.94], [0.775, 9.616, 16.121], [0.206, 6.524, 12.029], [2.974, 1.031, 17.761], [8.596, 4.317, 12.85], [10.218, 6.508, 14.219], [5.598, 6.003, 17.525], [7.298, 4.475, 17.032], [7.566, 3.015, 18.799], [3.184, 2.35, 15.418]]}, "structure_after_r2SCAN": {"cell_angstrom": [10.5, 10.5, 29.0], "elements": "Si O Si O O O O O O Si O O O O Si Si O Si O Si O O O O Si O Si Si O O Si O O Si Si Si O O O Si O Si O O O Si Si Si Si O O O O O O O O O O O Si Si O O Si O O Si O O O O Hf O O O O O O O O O O O Hf Hf Hf O Hf O O O O O Hf Hf O O Hf O Hf O O O Hf O O O O Hf Hf O O Hf O O O O Hf Hf O O Hf Hf O O Hf O O Hf O O O Hf Hf O O O Hf O Hf O Hf O Ca Ca Ca Na O Ca O O O O Ca O Na O Ca", "tags": "111010101100101011100001100001100000100110101101111001101110001000011100111121222112111212221112212122221211222122212111211211122111122112212222111111111111111", "positions_angstrom": [[4.59, 0.79, 13.081], [10.019, 1.394, 10.495], [1.969, 10.208, 11.8], [9.895, 1.526, 6.418], [6.262, 3.616, 12.238], [2.95, 8.216, 5.696], [4.898, 0.832, 14.636], [3.954, 6.67, 9.121], [10.336, 2.283, 13.092], [9.946, 1.05, 12.091], [7.539, 0.433, 5.649], [5.524, 9.154, 5.621], [2.039, 8.653, 11.214], [8.316, 4.594, 8.061], [7.278, 10.165, 11.771], [4.426, 3.384, 8.944], [4.076, 2.362, 12.866], [6.989, 5.255, 8.865], [1.907, 1.089, 10.893], [0.412, 2.685, 6.961], [1.203, 8.597, 7.607], [1.874, 0.763, 8.585], [1.94, 2.366, 6.545], [8.187, 7.297, 14.486], [7.145, 7.538, 13.282], [10.326, 4.081, 6.396], [7.068, 9.426, 6.091], [8.041, 10.284, 8.691], [0.317, 2.795, 8.59], [3.286, 10.342, 12.725], [9.508, 3.532, 13.859], [9.375, 7.399, 7.641], [2.1, 6.208, 7.19], [9.219, 7.242, 6.024], [4.06, 9.236, 6.35], [2.875, 1.327, 7.395], [1.546, 6.194, 9.814], [3.12, 4.274, 8.615], [8.546, 5.795, 5.699], [7.352, 4.757, 11.94], [5.866, 0.333, 12.186], [1.636, 7.568, 6.417], [7.677, 8.708, 12.279], [5.764, 4.244, 8.59], [7.63, 4.986, 10.354], [4.625, 3.625, 11.945], [8.265, 1.59, 6.526], [5.089, 7.817, 9.026], [0.982, 7.386, 10.858], [3.973, 5.031, 12.15], [7.582, 10.245, 10.196], [0.289, 7.352, 5.491], [3.415, 0.221, 6.352], [5.689, 7.968, 13.815], [6.443, 6.772, 8.586], [9.588, 9.929, 8.355], [6.873, 6.176, 12.452], [4.46, 2.951, 10.469], [8.44, 0.638, 12.481], [7.849, 1.303, 8.105], [10.303, 8.498, 8.405], [2.657, 5.803, 8.665], [5.265, 8.396, 10.475], [7.112, 9.356, 7.723], [8.732, 4.411, 6.518], [4.313, 8.902, 7.902], [8.168, 8.371, 5.49], [0.902, 1.54, 9.614], [0.485, 10.347, 12.544], [10.36, 8.134, 9.953], [4.19, 2.051, 8.041], [7.878, 3.098, 6.025], [1.382, 0.614, 17.458], [8.532, 2.802, 14.899], [1.183, 2.319, 16.216], [8.052, 10.288, 15.963], [1.11, 4.723, 23.256], [4.873, 3.633, 18.908], [4.612, 4.724, 23.256], [1.111, 9.972, 23.257], [9.863, 2.314, 21.247], [1.207, 1.554, 19.405], [1.153, 6.622, 19.579], [8.112, 9.971, 23.256], [3.117, 2.586, 19.181], [4.293, 4.985, 17.281], [6.215, 7.25, 19.056], [4.613, 9.972, 23.256], [4.678, 10.197, 18.037], [6.362, 10.289, 21.437], [6.36, 2.316, 21.247], [9.863, 10.289, 21.436], [8.116, 1.01, 19.618], [5.319, 3.638, 16.223], [2.604, 8.414, 15.987], [2.861, 8.822, 22.827], [4.608, 7.532, 23.194], [4.383, 9.239, 16.309], [9.863, 3.572, 22.829], [10.618, 6.316, 16.763], [4.612, 6.157, 21.726], [8.114, 4.723, 23.257], [8.114, 7.53, 23.197], [4.613, 2.282, 23.204], [8.282, 10.174, 17.901], [2.862, 5.041, 21.438], [2.5, 4.154, 18.193], [2.393, 9.404, 18.222], [9.863, 5.036, 21.434], [6.362, 3.572, 22.83], [9.863, 8.821, 22.828], [4.611, 1.104, 19.675], [1.112, 7.53, 23.201], [4.613, 0.91, 21.731], [2.856, 7.568, 21.243], [4.482, 6.234, 19.571], [1.113, 2.281, 23.202], [10.378, 4.199, 18.339], [1.052, 4.394, 16.589], [9.687, 2.536, 19.068], [2.864, 2.319, 21.248], [4.634, 8.728, 19.379], [9.932, 6.739, 18.596], [2.862, 3.574, 22.831], [6.282, 0.981, 17.662], [2.291, 7.62, 14.317], [2.914, 7.634, 19.146], [6.363, 5.04, 21.438], [6.363, 7.565, 21.245], [6.388, 2.351, 19.128], [6.666, 8.949, 18.062], [9.503, 8.631, 18.226], [8.066, 6.385, 19.466], [8.113, 0.907, 21.729], [1.112, 6.159, 21.727], [9.84, 1.079, 17.616], [2.849, 4.693, 15.8], [8.112, 2.28, 23.199], [1.114, 0.909, 21.73], [3.09, 6.891, 17.292], [8.114, 6.156, 21.727], [9.865, 7.565, 21.245], [6.362, 8.822, 22.827], [2.863, 10.293, 21.439], [9.885, 0.791, 15.13], [4.107, 7.303, 12.334], [6.646, 1.787, 15.556], [10.01, 4.862, 10.312], [10.52, 4.499, 14.656], [6.492, 8.31, 15.84], [1.158, 9.908, 15.886], [0.342, 6.634, 12.066], [3.304, 1.346, 17.52], [8.781, 4.308, 12.599], [10.523, 6.813, 14.252], [5.944, 6.329, 17.287], [7.516, 4.711, 16.526], [7.915, 3.35, 18.466], [3.452, 2.597, 15.258]]}, "run_times": ["melt and quench of 2 cells with the learned potential PET-MAD, 64 runs (159 atoms): 2,047 to 5,089 s each on 4 vCPUs (AMD EPYC, Intel Xeon).", "r²SCAN relaxation, 128 runs (159 atoms): 94 to 1,174 s each on 16 vCPUs (AMD EPYC, Intel Xeon).", "HSE06 single point, 4 runs (159 atoms): 416 to 817 s each on 16 vCPUs (AMD EPYC, Intel Xeon)."]}